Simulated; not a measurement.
{"formula": "Rb2AgCuCl4", "space_group": "Fddd", "property": "effective masses", "method": {"name": "r²SCAN+rVV10 without spin–orbit coupling or phonons, as the bare bands' conductivity masses, averaged over each edge's carriers at 300 K", "program": "The DFT code and BoltzTraP2 26.3.1"}, "notes": ["A carrier's mass is the harmonic mean over directions.", "The distance to the next band is the least at one k-point, among the states within 0.1 eV of the edge.", "A density-of-states mass gives the effective density of states at 300 K, and can lie under the conductivity mass where a band isn't parabolic.", "Values are capped at 50 mₑ. A heavier mass is only rough, and the interpolation's noise can make it far too light.", "Coordinates of k are in the reciprocal axes of the conventional cell.", "The remaining notes are on the crystal's structure and ground state.", "r²SCAN binds monovalent Cu in halides too weakly against divalent Cu and the metal, by 0.3 to 0.5 eV for each Cu atom in our tests against measurement. So it makes the real CuCl, CuBr and CuI unstable, and halides with less Cu too stable.", "r²SCAN+rVV10 puts Cu's and Ag's filled d levels too high, so such a compound's gap is typically 1 to 2 eV too narrow, and can close."], "caution": "Some of these results are doubtful; see the notes after them.", "values": {"electron_mass_mₑ": 0.45, "electron_masses_by_direction_mₑ": {"along a": 0.44, "along b": 0.44, "along c": 0.46}, "electron_density_of_states_mass_mₑ": 0.44, "effective_density_of_conduction_states_at_300_K_per_cm3": 7.3e+18, "conduction_bottom_at": "Γ", "distance_to_the_next_conduction_band_eV": 0.85, "hole_mass_mₑ": 29, "hole_masses_by_direction_mₑ": {"along a": 11, "along b": "over 50", "along c": "over 50"}, "hole_density_of_states_mass_mₑ": 20, "effective_density_of_valence_states_at_300_K_per_cm3": 2.3e+21, "valence_top_at": "near k = (0.56, 0, 0.11)", "distance_to_the_next_valence_band_eV": 0.0}, "structure": {"origin_choice": 2, "cell": {"a": 5.373, "b": 13.796, "c": 23.952}, "sites": [["Rb", "16g", 0.125, 0.125, 0.3006], ["Ag", "8a", 0.125, 0.125, 0.125], ["Cu", "8b", 0.125, 0.125, 0.625], ["Cl", "32h", 0.1001, 0.2628, 0.8178]], "relaxed_in": "r²SCAN+rVV10", "starting_structure": "a calculated one from the Alexandria database"}, "ground_state": {"method": "r²SCAN+rVV10", "program": "dft", "energy_above_hull_meV_per_atom": 66, "magnetic_order": "none"}, "notes_on_the_results": {"notes": ["Holes, whose edge lies at a point near k = (0.56, 0, 0.11): 11.0 mₑ along a, 110 along b and 220 along c, with a harmonic mean of 28.6. Their density-of-states mass, with all bands and valleys, is 20.5 mₑ. At the edge's own wavevector, the next band lies 0.02 eV lower. Among the states within 0.1 eV of the edge, that vertical distance falls to zero.", "The gap of these bands, 2.08 eV, is well under HSE06's with spin–orbit coupling, 3.50, so their edges may be other states than the real ones, or have other shapes."], "on_the_method": {"known_error": "We have no test on bands as narrow as its holes', whose masses depend strongly on the functional, and whose real carriers often hop as small polarons."}}, "run_times": {"this_property": ["r²SCAN+rVV10 single point with band energies, 5 runs (16 atoms, 20 k-points): from 13 s (bands at 40 k-points) to 68 s (bands at 320 k-points) on 16 vCPUs (Intel Xeon), summing to 2.7 min.", "r²SCAN+rVV10 single point with band energies (16 atoms, 20 k-points, bands at 1 k-point): 19 s on 4 vCPUs (Intel Xeon).", "BoltzTraP2, band interpolation and Boltzmann transport (16 atoms, 12 bands, 180 irreducible k-points): 4 s on 4 vCPUs (AMD EPYC).", "Together these used 45 vCPU-minutes."]}}